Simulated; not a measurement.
{"formula": "CrFe2Rh3", "space_group": "Cmmm", "property": "relaxed structure and formation energy", "method": {"name": "r²SCAN", "program": "dft", "known_error": "On magnetic metals in our tests, it missed measured formation enthalpies by 0.08 eV per atom and volumes by 2% on average. Its competing phases and elements may have used any of our builds. Put on one zero, their energies agreed within 0.13 meV per atom in nine of ten, but about one magnetic run in fifty ended in another state."}, "notes": ["A learned potential took the relaxation's first steps, and DFT finished it. No distortion of lower symmetry was looked for, except any that an order of spins or orbitals brings, so the crystal may be unstable against one.", "The hull is built from a list of measured and predicted phases of these elements, in the same method. Most of those were relaxed by a learned potential and then loosely by DFT, which in a few left the potential's cell as it was.", "In our tests the cohesive energies of 22 transition metals missed by 0.4 eV per atom on average, and a compound carries its elements' errors in proportion.", "The states at the Fermi level are averaged over about 0.1 eV.", "A label such as Fe1 counts that element's sites, in the structure's order.", "The formation energy is relative to antiferromagnetic bcc Cr, ferromagnetic bcc Fe and fcc Rh.", "Our list of phases has no other structure of this formula, so none was compared.", "r²SCAN puts the magnetic metals Cr, Fe and Co too low in energy beside many of their compounds, so one that has been made can seem unstable, most of all where that element is among its competing phases. In our tests, the formation energies of CoSb, Co₂P, Zr₂Co, HfCo₂, FeGe, FeSi and Cr₃Si lay about 0.1 to 0.2 eV per atom above measured ones, but those of Pt's alloys with Cr or Fe (CrPt₃, FePt, FePt₃ and Fe₃Pt) lay about as far below.", "The calculation leaves out spin–orbit coupling, which is strong on Rh, and can change or remove the moments, and with them the order and any gap.", "r²SCAN can give a metal moments that are too large, or that the real one lacks, and can choose the wrong order."], "caution": "Some of these results are doubtful; see the notes after them.", "structure": {"cell": {"a": 4.238, "b": 12.732, "c": 6.054}, "sites": [["Cr", "4i", 0, 0.3315, 0], ["Fe", "2a", 0, 0, 0], ["Fe", "2d", 0, 0, 0.5], ["Fe", "4j", 0, 0.3332, 0.5], ["Rh", "4l", 0, 0.5, 0.2553], ["Rh", "8n", 0, 0.1642, 0.2606]], "relaxed_in": "r²SCAN", "before_relaxation": {"source": "a calculated one from the Alexandria database", "space_group": "Cmmm", "cell": {"a": 3.825, "b": 11.499, "c": 7.249}, "sites": [["Cr", "4i", 0, 0.3413, 0], ["Fe", "2a", 0, 0, 0], ["Fe", "2d", 0, 0, 0.5], ["Fe", "4j", 0, 0.3299, 0.5], ["Rh", "4l", 0, 0.5, 0.2518], ["Rh", "8n", 0, 0.1681, 0.2399]]}}, "values": {"formation_energy_eV_per_atom": -0.161, "energy_above_hull_meV_per_atom": 45, "cohesive_energy_eV_per_atom": 5.02, "band_gap_eV": 0.0, "states_at_fermi_level_per_eV_per_atom": 0.74, "unenhanced_sommerfeld_coefficient_mJ_per_K2_per_mol_of_atoms": 1.75, "density_g_per_cm3": 9.61, "volume_Å3_per_atom": 13.61, "magnetic_order": "ferrimagnetic", "kind_of_order_is_decided_in_this_method": true, "net_moment_μB_per_formula_unit": 9.07, "dimensions_of_bonding": 3, "is_polar": false, "nearest_neighbours_Å": {"Fe–Rh": 2.54, "Cr–Rh": 2.64}, "neighbours": {"Cr": "8 Rh (6 at 2.64 and 2 at 2.65 Å), 2 Cr at 2.97 Å and 4 Fe (2 at 3.01 and 2 at 3.03 Å)", "Fe1": "8 Rh at 2.62 Å, 4 Cr at 3.01 Å and 2 Fe at 3.03 Å", "Fe2": "8 Rh (4 at 2.54 and 4 at 2.59 Å) and 6 Fe (4 at 3.00 and 2 at 3.03 Å)", "Fe3": "8 Rh (4 at 2.57 and 4 at 2.59 Å), 4 Fe at 3.00 Å and 2 Cr at 3.03 Å", "Rh1": "6 Fe (4 at 2.59 and 2 at 2.62 Å), 2 Cr at 2.64 Å and 6 Rh (1 at 2.96, 4 at 2.98 and 1 at 3.09 Å)", "Rh2": "5 Fe at 2.54 to 2.62 Å, 3 Cr (2 at 2.64 and 1 at 2.65 Å) and 5 Rh (1 at 2.90, 2 at 2.98 and 2 at 3.04 Å)"}, "lowest_mixture_of_other_formulas": [{"formula": "FeRh", "space_group": "Pm-3m", "share_of_atoms": 0.667, "formation_energy_eV_per_atom": -0.235, "structure_is_from": "the Materials Project"}, {"formula": "CrRh", "space_group": "P4/mmm", "share_of_atoms": 0.333, "formation_energy_eV_per_atom": -0.15, "structure_is_by_analogy": true}], "energy_above_that_mixture_meV_per_atom": 45}, "notes_on_the_results": {"notes": ["The crystal's relaxation moved far from the starting structure.", "In its magnetic order, a distortion shifts atoms by up to 0.04 Å, which is averaged out in the structure that is given."]}, "run_times": {"relaxation_and_ground_state": ["The learned potential PET-OMat, first guess at the structure, which DFT may not use (12 atoms): 9 s on 4 vCPUs (AMD EPYC).", "r²SCAN single point, 2 runs (12 atoms): 15 s (72 k-points, spin-polarised) and 18 s (270 k-points, light settings) on 4 vCPUs (AMD EPYC).", "r²SCAN single point, 51 runs (spin-polarised): from 10 s (12 atoms, 270 k-points, light settings) to 1.7 min (48 atoms, 96 k-points, light settings) on 16 vCPUs (AMD EPYC), summing to 24 min.", "r²SCAN relaxation, 6 runs (spin-polarised): from 20 s (12 atoms, 216 k-points, 4 steps) to 2.9 min (24 atoms, 135 k-points, 9 steps) on 16 vCPUs (AMD EPYC), summing to 6.6 min.", "r²SCAN single point with band energies (12 atoms, 540 k-points, bands at 220 k-points, spin-polarised): 54 s on 16 vCPUs (AMD EPYC).", "Together these used 8.5 vCPU-hours."]}}